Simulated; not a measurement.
{"material": "Cu(001) on Mo₂N(001) (anti-anatase structure)", "family": "metal films on conducting carbides and nitrides", "design": {"metal": "Cu(001)", "substrate": "Mo2N(001)"}, "interface": "Cu(001) on Mo₂N(001) (anti-anatase structure)", "metal_structure": "fcc", "model": "A clean film on a clean face, at 0 K. It is strained to a common cell with at least six of its atoms to a layer, and never to a smaller one or a multiple of that, even where the two lattices match, so it usually meets the face at many different sites. The work of adhesion is the work to part them, or twice the metal's surface energy if that is less. The contact angle follows from it by the Young–Dupré equation.", "method": "r²SCAN+rVV10 with PAW at 450 eV, in the DFT code. The learned potential PET-MAD searched for the face's reconstruction and the film's placing, and DFT relaxed the lowest that it found, with the ceramic's lower half held and the film's outer layers rigid. There is no dipole correction. Each material's crystal and surface energy, and an insulator's band edges, were calculated once beforehand, and aren't among this design's timed runs.", "check_against_measurements": {"summary": "The work of adhesion was compared with published wetting, mostly read at second hand (Samsonov 1980, Xiao 1996, Nicholas 1998, Frage 2002, and others). Nearly all is of liquid drops, whose works were divided by 0.78, the median ratio of the liquids' measured tensions to the calculated surface energies. Only six pairs on these crystals were scored, too few for a verdict. Changes between Ag, Cu, Co and Ni on TiN were 0.89 J/m² off, against 1.68 for predicting none. The one change of substrate was 2.7 J/m² off, against a single doubtful angle for Co on ZrN, so the least change is supported only for a change of metal. On TiN and TiC, Ag, Cu, Co and Sn came out 0.5 to 1.2 J/m² too high. Pairs that reacted in the laboratory or were disputed were left out, though some are allowed here, such as Co on TiC. The angle was not scored, and the height is unchecked. Those six are all on the rock salt structure. Two that were found later, Cu on Mo₂C and Ag on Ti₂SnC, were missed by 0.1 and 0.2 J/m². The second was calculated to wet fully, so its value is just twice silver's surface energy. The other structures are unchecked, as are films of Sb, Bi and compounds.", "properties": {"work of adhesion": {"bar": "missed, with an error in a change of 1.30 J/m² where at most 0.45 was allowed, on 4 independent changes where 8 were needed", "least_change_taken_as_resolved": "1.5 J/m²"}}}, "known_limit": "The work to part is the strained film's, while the metal's surface energy is the unstrained one. The contact angle, the cap on the work of adhesion and any interface energy therefore mix the two, and may be biased where the strain changes the film's area by over 5%, as it does in this cell. The size of that bias wasn't calculated.", "work_of_adhesion_J_per_m2": 3.0, "work_to_part_J_per_m2": 3.0, "work_to_part_before_sides_relax_J_per_m2": 3.33, "work_to_part_by_PET_MAD_J_per_m2": 2.42, "contact_angle_degrees": 61, "metal_surface_energy_J_per_m2": 2.02, "ceramic_surface_energy_mean_of_both_faces_J_per_m2": 2.3, "first_layer_above_highest_ceramic_atom_angstrom": 2.04, "first_layer_to_nearest_ceramic_atom": {"Cu–Mo": {"least_angstrom": 2.52, "mean_angstrom": 2.62}, "Cu–N": {"least_angstrom": 2.02, "mean_angstrom": 2.74}}, "in_the_top_angstrom_of_a_cell_of_the_bare_face": "1 N and 2 Mo", "area_angstrom2": 90.2, "film_principal_strains": [0.0462, 0.0462], "angle_as_laid_between_film_shortest_in_plane_bond_and_face_shortest_repeat_degrees": 29.7, "k_mesh": [3, 3, 1], "crystals": ["Mo₂N is indexed in I41/amd, with a = 4.248 Å, c = 7.903 Å, as DFT relaxed it. It started from the Crystallography Open Database's entry 1541975, which PET-MAD relaxed first."], "structure_relaxed_by_PET_MAD": {"cell_angstrom": [[4.248, 8.495, 0.0], [-8.495, 4.248, 0.0], [0.0, 0.0, 28.54]], "elements": ["Mo", "Mo", "Mo", "Mo", "Mo", "N", "N", "N", "N", "N", "Mo", "Mo", "Mo", "Mo", "Mo", "Mo", "Mo", "Mo", "Mo", "Mo", "N", "N", "N", "N", "N", "Mo", "Mo", "Mo", "Mo", "Mo", "Mo", "Mo", "Mo", "Mo", "Mo", "N", "N", "N", "N", "N", "Mo", "Mo", "Mo", "Mo", "Mo", "Mo", "Mo", "Mo", "Mo", "Mo", "N", "N", "N", "N", "N", "Mo", "Mo", "Mo", "Mo", "Mo", "Mo", "Mo", "Mo", "Mo", "Mo", "N", "N", "N", "N", "N", "Mo", "Mo", "Mo", "Mo", "Mo", "Mo", "Mo", "Mo", "Mo", "Mo", "N", "N", "N", "N", "N", "Mo", "Mo", "Mo", "Mo", "Mo", "Cu", "Cu", "Cu", "Cu", "Cu", "Cu", "Cu", "Cu", "Cu", "Cu", "Cu", "Cu", "Cu", "Cu", "Cu", "Cu", "Cu", "Cu", "Cu", "Cu", "Cu", "Cu", "Cu", "Cu", "Cu", "Cu", "Cu", "Cu", "Cu", "Cu", "Cu", "Cu", "Cu", "Cu", "Cu", "Cu", "Cu", "Cu", "Cu", "Cu", "Cu", "Cu", "Cu", "Cu", "Cu", "Cu", "Cu", "Cu", "Cu", "Cu", "Cu", "Cu"], "positions_angstrom": [[-4.236, 4.249, 5.77], [-4.236, 8.496, 5.77], [-8.483, 4.249, 5.77], [0.012, 4.249, 5.77], [0.012, 8.496, 5.77], [-4.248, 6.371, 5.5], [-4.248, 10.618, 5.5], [-0.001, 2.123, 5.5], [-0.001, 6.371, 5.5], [-0.001, 10.618, 5.5], [-2.124, 6.373, 5.861], [-2.124, 10.621, 5.861], [-6.372, 6.373, 5.861], [2.124, 6.373, 5.861], [-2.124, 2.125, 5.861], [-2.12, 4.246, 7.546], [-2.12, 8.494, 7.546], [-6.368, 4.246, 7.546], [-6.368, 8.494, 7.546], [2.127, 8.494, 7.546], [-4.248, 4.247, 7.765], [-4.248, 8.495, 7.765], [4.247, 8.495, 7.765], [-0.001, 4.247, 7.765], [-0.001, 8.495, 7.765], [-4.254, 6.371, 7.66], [-4.254, 10.619, 7.66], [-0.006, 2.124, 7.66], [-0.006, 6.371, 7.66], [-0.006, 10.619, 7.66], [-2.124, 6.372, 9.612], [-2.124, 10.619, 9.612], [-6.372, 6.372, 9.612], [2.124, 6.372, 9.612], [-2.124, 2.124, 9.612], [-2.124, 4.248, 9.722], [-2.124, 8.496, 9.722], [-6.372, 4.248, 9.722], [2.124, 4.248, 9.722], [2.124, 8.496, 9.722], [-4.248, 4.248, 9.832], [-4.248, 8.496, 9.832], [0.0, 0.0, 9.832], [0.0, 4.248, 9.832], [0.0, 8.496, 9.832], [-4.248, 6.37, 11.502], [-4.248, 10.617, 11.485], [-0.001, 2.12, 11.499], [0.004, 6.377, 11.496], [-4.253, 2.113, 11.496], [-2.129, 6.396, 11.7], [-2.131, 10.645, 11.708], [-6.378, 6.398, 11.714], [2.118, 6.397, 11.71], [-2.131, 2.15, 11.699], [-2.128, 4.27, 11.772], [-2.118, 8.522, 11.781], [-6.374, 4.277, 11.779], [2.12, 4.263, 11.781], [2.11, 8.512, 11.78], [-4.252, 4.271, 13.741], [-4.247, 8.522, 13.721], [4.234, 8.508, 13.721], [-0.01, 4.264, 13.741], [-0.009, 8.514, 13.714], [-4.26, 6.39, 13.584], [-4.254, 10.641, 13.551], [-0.001, 2.147, 13.579], [0.009, 6.392, 13.569], [-4.268, 2.144, 13.568], [-2.102, 6.395, 13.823], [-2.136, 10.692, 13.851], [-6.375, 6.392, 13.877], [2.132, 6.334, 13.856], [-2.154, 2.136, 13.822], [-2.135, 4.269, 15.701], [-2.064, 8.493, 15.588], [-6.416, 4.366, 15.611], [-6.339, 8.439, 15.61], [2.051, 8.551, 15.585], [-4.298, 4.326, 15.82], [-4.2, 8.546, 15.807], [-8.566, 4.238, 15.806], [0.024, 4.199, 15.824], [-0.01, 8.508, 15.822], [-4.077, 6.452, 15.652], [-4.23, 10.641, 15.634], [-0.169, 2.083, 15.646], [-0.02, 6.282, 15.635], [0.012, 10.73, 15.634], [0.22, 13.18, 17.804], [-3.096, 8.373, 17.955], [-5.389, 7.051, 17.889], [-2.046, 11.756, 17.937], [-4.29, 10.622, 18.182], [-6.528, 9.484, 17.954], [-8.769, 8.07, 17.81], [-3.177, 14.193, 17.905], [-5.464, 12.871, 17.966], [-7.793, 11.672, 17.9], [-1.854, 6.196, 17.64], [-6.674, 15.058, 17.636], [-0.776, 9.586, 17.896], [-2.156, 4.252, 19.431], [-1.2, 7.798, 19.537], [-3.493, 6.485, 19.515], [-0.119, 11.404, 19.496], [-2.447, 10.077, 19.651], [-4.825, 8.768, 19.636], [-7.094, 7.561, 19.574], [-1.461, 13.682, 19.568], [-3.733, 12.47, 19.64], [-6.12, 11.171, 19.656], [-8.446, 9.848, 19.502], [-5.065, 14.76, 19.524], [-7.363, 13.46, 19.534], [0.294, 13.239, 21.259], [-2.974, 8.337, 21.259], [-5.261, 7.03, 21.259], [-1.994, 11.932, 21.259], [-4.281, 10.625, 21.259], [-6.568, 9.318, 21.259], [-8.855, 8.011, 21.259], [-3.301, 14.219, 21.259], [-5.588, 12.912, 21.259], [-7.875, 11.605, 21.259], [-1.667, 6.05, 21.259], [-6.895, 15.199, 21.259], [-0.687, 9.644, 21.259], [-2.157, 4.253, 23.04], [-1.177, 7.847, 23.04], [-3.464, 6.54, 23.04], [-0.196, 11.442, 23.04], [-2.484, 10.134, 23.04], [-4.771, 8.828, 23.04], [-7.058, 7.52, 23.04], [-1.503, 13.729, 23.04], [-3.791, 12.422, 23.04], [-6.078, 11.115, 23.04], [-8.365, 9.808, 23.04], [-5.098, 14.709, 23.04], [-7.385, 13.402, 23.04]]}, "structure_relaxed_by_DFT": {"cell_angstrom": [[4.248, 8.495, 0.0], [-8.495, 4.248, 0.0], [0.0, 0.0, 28.54]], "elements": ["Mo", "Mo", "Mo", "Mo", "Mo", "N", "N", "N", "N", "N", "Mo", "Mo", "Mo", "Mo", "Mo", "Mo", "Mo", "Mo", "Mo", "Mo", "N", "N", "N", "N", "N", "Mo", "Mo", "Mo", "Mo", "Mo", "Mo", "Mo", "Mo", "Mo", "Mo", "N", "N", "N", "N", "N", "Mo", "Mo", "Mo", "Mo", "Mo", "Mo", "Mo", "Mo", "Mo", "Mo", "N", "N", "N", "N", "N", "Mo", "Mo", "Mo", "Mo", "Mo", "Mo", "Mo", "Mo", "Mo", "Mo", "N", "N", "N", "N", "N", "Mo", "Mo", "Mo", "Mo", "Mo", "Mo", "Mo", "Mo", "Mo", "Mo", "N", "N", "N", "N", "N", "Mo", "Mo", "Mo", "Mo", "Mo", "Cu", "Cu", "Cu", "Cu", "Cu", "Cu", "Cu", "Cu", "Cu", "Cu", "Cu", "Cu", "Cu", "Cu", "Cu", "Cu", "Cu", "Cu", "Cu", "Cu", "Cu", "Cu", "Cu", "Cu", "Cu", "Cu", "Cu", "Cu", "Cu", "Cu", "Cu", "Cu", "Cu", "Cu", "Cu", "Cu", "Cu", "Cu", "Cu", "Cu", "Cu", "Cu", "Cu", "Cu", "Cu", "Cu", "Cu", "Cu", "Cu", "Cu", "Cu", "Cu"], "positions_angstrom": [[-4.236, 4.249, 5.77], [-4.236, 8.496, 5.77], [-8.483, 4.249, 5.77], [0.012, 4.249, 5.77], [0.012, 8.496, 5.77], [-4.248, 6.371, 5.5], [-4.248, 10.618, 5.5], [-0.001, 2.123, 5.5], [-0.001, 6.371, 5.5], [-0.001, 10.618, 5.5], [-2.124, 6.373, 5.861], [-2.124, 10.621, 5.861], [-6.372, 6.373, 5.861], [2.124, 6.373, 5.861], [-2.124, 2.125, 5.861], [-2.12, 4.246, 7.546], [-2.12, 8.494, 7.546], [-6.368, 4.246, 7.546], [-6.368, 8.494, 7.546], [2.127, 8.494, 7.546], [-4.248, 4.247, 7.765], [-4.248, 8.495, 7.765], [4.247, 8.495, 7.765], [-0.001, 4.247, 7.765], [-0.001, 8.495, 7.765], [-4.254, 6.371, 7.66], [-4.254, 10.619, 7.66], [-0.006, 2.124, 7.66], [-0.006, 6.371, 7.66], [-0.006, 10.619, 7.66], [-2.124, 6.372, 9.612], [-2.124, 10.619, 9.612], [-6.372, 6.372, 9.612], [2.124, 6.372, 9.612], [-2.124, 2.124, 9.612], [-2.124, 4.248, 9.722], [-2.124, 8.496, 9.722], [-6.372, 4.248, 9.722], [2.124, 4.248, 9.722], [2.124, 8.496, 9.722], [-4.248, 4.248, 9.832], [-4.248, 8.496, 9.832], [0.0, 0.0, 9.832], [0.0, 4.248, 9.832], [0.0, 8.496, 9.832], [-4.25, 6.37, 11.498], [-4.249, 10.621, 11.47], [0.0, 2.129, 11.496], [0.003, 6.383, 11.493], [-4.252, 2.116, 11.491], [-2.126, 6.363, 11.711], [-2.126, 10.616, 11.723], [-6.373, 6.367, 11.718], [2.124, 6.364, 11.723], [-2.124, 2.12, 11.712], [-2.121, 4.243, 11.8], [-2.112, 8.493, 11.792], [-6.363, 4.245, 11.789], [2.12, 4.243, 11.789], [2.115, 8.49, 11.792], [-4.242, 4.24, 13.689], [-4.233, 8.503, 13.658], [4.234, 8.483, 13.651], [-0.011, 4.246, 13.692], [-0.001, 8.493, 13.611], [-4.25, 6.362, 13.582], [-4.248, 10.616, 13.526], [0.001, 2.128, 13.578], [0.011, 6.37, 13.572], [-4.258, 2.12, 13.569], [-2.096, 6.376, 13.827], [-2.139, 10.642, 13.852], [-6.372, 6.37, 13.856], [2.14, 6.342, 13.855], [-2.153, 2.11, 13.829], [-2.129, 4.252, 15.647], [-2.053, 8.487, 15.551], [-6.412, 4.335, 15.579], [-6.332, 8.42, 15.578], [2.059, 8.501, 15.549], [-4.279, 4.317, 15.784], [-4.202, 8.527, 15.735], [-8.538, 4.212, 15.721], [0.029, 4.167, 15.789], [0.003, 8.488, 15.685], [-4.12, 6.431, 15.648], [-4.239, 10.616, 15.627], [-0.128, 2.063, 15.645], [0.025, 6.235, 15.65], [-0.03, 10.738, 15.648], [0.231, 13.164, 17.752], [-3.079, 8.377, 17.908], [-5.387, 7.053, 17.859], [-2.036, 11.748, 17.879], [-4.285, 10.626, 18.142], [-6.525, 9.499, 17.877], [-8.781, 8.078, 17.756], [-3.174, 14.18, 17.875], [-5.485, 12.872, 17.93], [-7.8, 11.671, 17.862], [-1.852, 6.204, 17.564], [-6.679, 15.044, 17.57], [-0.765, 9.586, 17.865], [-2.153, 4.253, 19.371], [-1.2, 7.8, 19.478], [-3.496, 6.486, 19.453], [-0.115, 11.402, 19.441], [-2.452, 10.082, 19.597], [-4.824, 8.773, 19.57], [-7.094, 7.576, 19.505], [-1.456, 13.668, 19.505], [-3.733, 12.468, 19.578], [-6.115, 11.162, 19.599], [-8.442, 9.848, 19.44], [-5.057, 14.763, 19.463], [-7.364, 13.45, 19.481], [0.295, 13.237, 21.174], [-2.972, 8.336, 21.174], [-5.259, 7.029, 21.174], [-1.992, 11.93, 21.174], [-4.279, 10.623, 21.174], [-6.566, 9.316, 21.174], [-8.854, 8.009, 21.174], [-3.299, 14.218, 21.174], [-5.586, 12.91, 21.174], [-7.873, 11.604, 21.174], [-1.665, 6.049, 21.174], [-6.893, 15.198, 21.174], [-0.685, 9.643, 21.174], [-2.155, 4.252, 22.954], [-1.175, 7.846, 22.954], [-3.462, 6.539, 22.954], [-0.195, 11.44, 22.954], [-2.482, 10.133, 22.954], [-4.769, 8.826, 22.954], [-7.056, 7.519, 22.954], [-1.502, 13.727, 22.954], [-3.789, 12.42, 22.954], [-6.076, 11.113, 22.954], [-8.363, 9.806, 22.954], [-5.096, 14.708, 22.954], [-7.383, 13.401, 22.954]]}, "run_times": ["search of a film's placings with PET-MAD, 2 runs (142 atoms): 96 to 103 s each on 16 vCPUs (AMD EPYC).", "r²SCAN+rVV10 relaxation of a slab, 5 runs (52 to 142 atoms): 51 to 833 s each on 16 vCPUs (AMD EPYC, Intel Xeon)."]}